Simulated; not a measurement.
{"formula": "Fe3BO6", "space_group": "Pnma", "property": "band gap", "method": {"name": "HSE06, without phonons or spin–orbit coupling", "program": "dft", "known_error": "In our tests on 44 magnetic insulators of 3d metals, HSE06 missed the measured gap, mostly an edge of absorption, by 0.7 eV on average, and was usually too wide."}, "notes": ["Excitations within a partly filled d shell can absorb light far below this gap.", "Coordinates of k are in the reciprocal axes of the conventional cell.", "The remaining notes are on the crystal's structure and ground state.", "r²SCAN+U can choose the wrong magnetic order, or give one to a crystal that really has none."], "values": {"band_gap_eV": 3.14, "gap_type": "direct", "valence_top_at": "zone-boundary point k = (0.5, 0, 0)", "conduction_bottom_at": "zone-boundary point k = (0.5, 0, 0)", "least_direct_gap_eV": 3.14, "sizes_of_the_largest_moments_within_atomic_spheres_μB": {"Fe": 3.93, "O": 0.14}}, "structure": {"cell": {"a": 10.06, "b": 8.549, "c": 4.474}, "sites": [["Fe", "4c", 0.0874, 0.25, 0.0256], ["Fe", "8d", 0.1288, 0.5646, 0.5195], ["B", "4c", 0.2827, 0.25, 0.5894], ["O", "4c", 0.2814, 0.25, 0.2684], ["O", "4c", 0.4189, 0.25, 0.7249], ["O", "8d", 0.0348, 0.0824, 0.2656], ["O", "8d", 0.2148, 0.1119, 0.7342]], "relaxed_in": "r²SCAN+U (U = 2.5 eV on Fe)", "starting_structure": "a measured one from the Crystallography Open Database"}, "ground_state": {"method": "r²SCAN+U", "program": "dft", "energy_above_hull_meV_per_atom": 3, "band_gap_eV": 2.19, "magnetic_order": "antiferromagnetic"}, "run_times": {"this_property": ["HSE06 single point with band energies (40 atoms, 30 k-points, bands at 7 k-points, spin-polarised): 71 s on 32 vCPUs (AMD EPYC)."]}}